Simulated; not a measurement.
{"formula": "SrTeSe2", "space_group": "Pm", "property": "band gap", "method": {"name": "HSE06, without phonons or spin–orbit coupling, but for the values that name the coupling", "program": "dft", "known_error": "In our tests HSE06 closed several narrow gaps, of up to 0.3 eV, and an optical one of 0.75 eV. A zero can also be false where the real crystal has a lower symmetry."}, "notes": ["The calculation keeps the crystal's symmetry, so it could miss a gap that needs orbitals or charges to order, or atoms to pair."], "structure": {"cell": {"a": 4.194, "b": 5.003, "c": 5.807, "beta": 106.06}, "sites": [["Sr", "1a", 0, 0, 0], ["Te", "1b", 0.4543, 0.5, 0.4323], ["Se", "1a", 0.6904, 0, 0.4419], ["Se", "1b", 0.4678, 0.5, 0.9194]], "relaxed_in": "r²SCAN+rVV10", "starting_structure": "a calculated one from the Alexandria database"}, "values": {"band_gap_eV": 0.0, "band_gap_with_spin_orbit_eV": 0.0}, "ground_state": {"method": "r²SCAN+rVV10", "program": "dft", "energy_above_hull_meV_per_atom": 94, "band_gap_eV": 0.0, "band_gap_with_spin_orbit_eV": 0.0, "magnetic_order": "none"}, "notes_on_the_results": {"notes": ["When HSE06 is made self-consistent with spin–orbit coupling, there is still no gap."]}, "run_times": {"this_property": ["HSE06 single point with band energies (4 atoms, 144 k-points, bands at 9 k-points): 33 s on 16 vCPUs (Intel Xeon).", "r²SCAN+SOC single point with band energies (4 atoms, 240 k-points, with a search for the band edges over many further k-points): 37 s on 16 vCPUs (Intel Xeon).", "HSE06+SOC single point with band energies (4 atoms, 144 k-points, bands at 3 k-points): 4.8 min on 16 vCPUs (Intel Xeon).", "r²SCAN single point (4 atoms, 72 k-points): 16 s on 4 vCPUs (Intel Xeon).", "r²SCAN single point (4 atoms, 1,836 k-points): 28 s on 16 vCPUs (Intel Xeon).", "r²SCAN single point with band energies (4 atoms, 384 k-points, bands at 514 k-points): 24 s on 16 vCPUs (Intel Xeon).", "Together these used 1.8 vCPU-hours."]}}